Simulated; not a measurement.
{"formula": "Ba3U2P2O5", "space_group": "I4/mmm", "property": "magnetic ground state among collinear orders", "method": {"name": "r²SCAN", "program": "dft", "known_error": "On compounds of Ce, Yb and the actinides in our tests, it told rightly whether a magnet has a net moment or is an antiferromagnet in 29 of 41, and gave moments to 30 of 43 that have no magnetic order. Its competing phases and elements may have used any of our builds. Put on one zero, their energies agreed within 0.13 meV per atom in nine of ten, but about one magnetic run in fifty ended in another state."}, "notes": ["The moments are spins alone, and a site's is that within a sphere whose radius is about 0.4 of its atom's shortest bond.", "The values with spin–orbit coupling rest on a further run, with no atom moved and the spins started along c. All the others leave it out. A small change in an actinide's spin doesn't show that the coupling matters little.", "A partly filled 5f shell has several states in r²SCAN, and a calculation can end in one that is up to 0.1 eV per atom above the lowest, with another gap and another ranking of the magnetic orders.", "The moments on uranium are the spins alone, without the orbital moment, which opposes the spin and is usually as large or larger. The real moments on uranium, and their order, may be quite different, or they may vanish.", "r²SCAN puts the filled 5f levels of uranium too high and the empty ones too low, so the real gap may be much wider than r²SCAN's, as it was by 1.5 to 2 eV in our tests of three dioxides.", "The ground state's two gaps alone don't show whether spin–orbit coupling has inverted the bands.", "With spin–orbit coupling a gap in r²SCAN is usually too narrow, unless the bands are inverted, so it needn't be nearer the real one than the gap without."], "caution": "Some of these results are doubtful; see the notes after them.", "structure": {"cell": {"a": 4.45, "c": 25.65}, "sites": [["Ba", "2a", 0, 0, 0], ["Ba", "4e", 0, 0, 0.1846], ["U", "4e", 0, 0, 0.4158], ["P", "4e", 0, 0, 0.3136], ["O", "2b", 0, 0, 0.5], ["O", "8g", 0, 0.5, 0.0768]], "relaxed_in": "r²SCAN", "starting_structure": "a calculated one from the Alexandria database"}, "values": {"magnetic_order": "antiferromagnetic", "kind_of_order_is_decided_in_this_method": true, "net_moment_μB_per_formula_unit": 0.0, "site_moments_μB": {"U": [0.99, -0.99], "P": [0.06, -0.06]}, "with_spin_orbit": {"sizes_of_spin_moments_μB": {"U": 0.91}}, "without_it_on_the_same_k_points": {"sizes_of_spin_moments_μB": {"U": 0.99}}, "list_of_orders": [{"order": "the ground state's order (spins opposed in all of the U–U pairs at 4.32 Å, all at 4.45 Å and half at 9.07 Å)", "energy_meV_per_magnetic_atom": -9.1}, {"order": "spins opposed in all of the U–U pairs at 4.32 Å, half at 4.45 Å and half at 9.07 Å", "energy_meV_per_magnetic_atom": -7.9}, {"order": "spins opposed in all of the U–U pairs at 4.32 Å, none at 4.45 Å and all at 9.07 Å", "energy_meV_per_magnetic_atom": -7.0}, {"order": "spins opposed in all of the U–U pairs at 4.32 Å, none at 4.45 Å and none at 9.07 Å", "energy_meV_per_magnetic_atom": -6.8}, {"order": "parallel spins", "energy_meV_per_magnetic_atom": 0}]}, "ground_state": {"method": "r²SCAN", "program": "dft", "energy_above_hull_meV_per_atom": 38}, "notes_on_the_results": {"notes": ["By their coarse meshes of k-points, the list's energies can be several meV off.", "Spins are opposed in all of the U–U pairs at 4.32 Å and in all at 4.45 Å. The pairs that O bridges at over 140° are U–O–U at 4.32 Å (180°) and 4.45 Å (170°), all opposed.", "This is the lowest state found from nine collinear starts. The list's distances and energies, per U, are from rougher runs with fewer k-points, on the structure relaxed from parallel spins. With the full k-points, and relaxed only where that promised a gain, this state lies 9.2 meV per U below parallel spins. Relaxing this order promised next to no gain, so its structure is the one to which the parallel start relaxed. The list leaves out further states, from −2.4 up."]}}